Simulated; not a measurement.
{"formula": "MnNi6Sn", "space_group": "P-6m2", "property": "optical response and colour of a metal", "method": {"name": "r²SCAN", "program": "dft", "known_error": "In our tests on 21 metals, its reflectance near 633 nm missed the measured one by 4 percentage points in the median, but by 19 to 28 in copper, TiN and AuAl₂, and in an earlier test by 38 in VN."}, "notes": ["The spectrum is that of independent particles, without local fields or spin–orbit coupling. The free electrons' damping isn't calculated, but taken as 0.1 eV. The transitions between bands are smeared by 0.1 eV, and their lifetimes, which would smooth peaks and dips, are left out.", "A reflectance is a flat surface's at normal incidence, and the colour is that of its mirror reflection in daylight. They and ε are means over polarisations. The film is free-standing and has that mean ε, and the sunlight is AM1.5G. The sphere is far smaller than the wavelength, and a value for a range is a mean over photon energy.", "These are the figures of the magnetic order that is given, and can change much with that order. The plasma energy and colour can be far off if the moments are false.", "The lowest plasmon is taken as the first energy at which ε₁ rises through zero with an ε₂ under 2, or under 5 if that zero is sharp. The strongest peak of energy loss can lie far higher. Over 8 eV ε₁ often grazes zero, so the plasmon can be many eV wide, and another zero could have counted. Its energy hasn't been tested against measurement.", "The remaining notes are on the crystal's structure and ground state.", "r²SCAN can give a metal moments that are too large, or that the real one lacks, and can choose the wrong order."], "structure": {"cell": {"a": 5.166, "c": 4.152}, "sites": [["Mn", "1a", 0, 0, 0], ["Ni", "3j", 0.5084, 0.4916, 0], ["Ni", "3k", 0.829, 0.171, 0.5], ["Sn", "1d", "1/3", "2/3", 0.5]], "relaxed_in": "r²SCAN", "starting_structure": "a calculated one from the Alexandria database"}, "values": {"unscreened_plasma_energy_of_free_electrons_eV": 4.3, "least_unscreened_plasma_energy_over_polarisations_eV": 3.98, "polarisation_of_plasmon_and_onset": "along c", "lowest_plasmon_eV": 13.75, "interband_onset_eV": null, "reflectance_percent": {"450 nm": 54, "550 nm": 60, "633 nm": 67, "650 nm": 66}, "permittivity_at_633_nm": {"ε1": -11, "ε2": 23}, "interband_ε2": {"0.5 eV": 63, "0.75 eV": 45, "1 eV": 49, "1.25 eV": 34, "1.5 eV": 29, "2 eV": 21, "3 eV": 12, "5 eV": 8.7}, "plasmonic_quality_−ε1/ε2_at_633_nm": 0.47, "colour_CIELAB": {"L*": 83, "a*": 2, "b*": 6, "C*": 7}, "sunlight_absorbed_by_an_opaque_piece_percent": 35, "daylight_through_a_10_nm_film_percent": 24, "width_of_hyperbolic_range_eV": 0.0, "absorption_of_a_small_sphere_in_water_um2_per_um3": {"400 to 700 nm": 17, "700 to 1350 nm": 4.1}, "mean_interband_ε2_from_800_to_2500_nm": 42}, "ground_state": {"method": "r²SCAN", "program": "dft", "energy_above_hull_meV_per_atom": 58, "magnetic_order": "ferromagnetic"}, "notes_on_the_results": {"notes": ["The free electrons' plasma energy is 4.30 eV (4.0 across c and 4.9 along c). The plasmon is given for light polarised along c, where the crystal conducts best. That polarisation's ε₁ first rises through zero at 4.56 eV, but with an ε₂ of 6.8 that is too damped to count as a plasmon. The lowest zero that is sharp, or has little loss, is the plasmon at 13.75 eV.", "For light polarised along c, the ε₂ of the transitions between bands is already over 1 at 0.3 eV, the lowest energy that is looked at, so no onset is given. A clear window, in which it stays under 1 just above the plasmon, is looked for only where the plasmon lies under 5 eV.", "At 633 nm, depending on the polarisation, it reflects 66% across c and 68% along c, a contrast of 3 points by the unrounded values.", "The absorption of a small sphere of it in water has no strong, clear peak between 0.5 and 5 eV, but rises to 57 μm² per μm³ by 5 eV. The sphere's plasmon needs ε₁ near −3.5 and a small ε₂.", "From 4.57 eV to 4.72 eV, ε₁ is negative for one polarisation and positive for another. But to count as hyperbolic it has to be larger in size than ε₂ in both, and no such range is 0.05 eV wide. Within that stretch it comes nearest at 4.66 eV, where ε is −0.17 + 7.6i across c and 0.16 + 6.9i along c."]}, "run_times": {"this_property": ["r²SCAN single point with independent-particle optics (8 atoms, 1,200 k-points, 141 bands, k·p interpolation between the k-points, spin-polarised): 8.0 min on 4 vCPUs (Intel Xeon)."]}}